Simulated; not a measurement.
{"formula": "Ta5VPt2", "space_group": "P-4m2", "property": "magnetic moments under pressure", "method": {"name": "r²SCAN, from cells of slightly less and more volume with the shape and atoms relaxed, at 0 K", "program": "dft", "known_error": "In our tests of r²SCAN on three strongly magnetic metals, the net moment's fall with pressure was within 12% of the measured one in two of them, but three times too small in YFe₂, and in 29 crystals whose d ln m/d ln V was 1 or more, another meta-GGA found no magnetic order in half, and typically differed by a factor of two in the rest."}, "notes": ["The values leave out spin–orbit coupling.", "The remaining notes are on the crystal's structure and ground state.", "r²SCAN can give a metal moments that are too large, or that the real one lacks, and can choose the wrong order."], "values": {"log_moment_slope_with_log_volume": 2.44, "hydrostatic_bulk_modulus_GPa": 233}, "structure": {"cell": {"a": 5.135, "c": 5.076}, "sites": [["Ta", "1a", 0, 0, 0], ["Ta", "4k", 0.25, 0.5, 0.2545], ["V", "1d", 0, 0, 0.5], ["Pt", "2g", 0, 0.5, 0.7512]], "relaxed_in": "r²SCAN", "starting_structure": "a calculated one from the Open Quantum Materials Database"}, "ground_state": {"method": "r²SCAN", "program": "dft", "energy_above_hull_meV_per_atom": 8, "magnetic_order": "ferromagnetic"}, "notes_on_the_results": {"notes": ["With 2% less and more volume (steps of 0.02 in ln V), and the shape and atoms relaxed, in the same magnetic order, the pressure changes by +4.86 and −4.46 GPa, which is a bulk modulus of 233 GPa. Each 1% of volume changes a by 0.33% and c by 0.34%.", "The integral of the spin density's size, which is 0.27 μB per atom, changes by −4.83% when squeezed and by +4.92% when stretched, so d ln m/d ln V is 2.44. The net moment changes by −0.011 and +0.009 μB per formula unit."]}, "run_times": {"this_property": ["r²SCAN relaxation in a fixed cell, 5 runs (8 atoms, 640 k-points, spin-polarised): from 18 s (2 steps) to 45 s (3 steps) on 16 vCPUs, summing to 2.8 min."]}}